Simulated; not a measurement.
{"formula": "Sr2MnHfO6", "space_group": "C2/m", "property": "refractive index and optical absorption", "method": {"name": "r²SCAN+U by independent particles, moved to HSE06's gap, without excitons, local fields, phonons or spin–orbit coupling", "program": "dft", "known_error": "We have no test on magnets, and in our tests on 54 other crystals with direct gaps over 1.2 eV, it missed the refractive index measured below the gap by 3% on average."}, "notes": ["In a magnet one shift for all transitions is crude, and those within an ion's own shell, which colour many such crystals, are missing.", "The onsets share the error of HSE06's gap. In our tests on 44 magnetic insulators of 3d metals, HSE06 missed the measured gap, mostly an edge of absorption, by 0.7 eV on average, and was usually too wide.", "The remaining notes are on the crystal's structure and ground state.", "In our tests on oxides, the gap in r²SCAN with a U missed measured ones by 0.5 eV on average, and was about as often too wide as too narrow.", "r²SCAN+U can choose the wrong magnetic order, or give one to a crystal that really has none."], "caution": "The crystal's structure or ground state is in some doubt; see the notes after the results.", "structure": {"cell": {"a": 9.652, "b": 5.572, "c": 5.593, "beta": 125.35}, "sites": [["Sr", "4i", 0.2505, 0, 0.7516], ["Mn", "2a", 0, 0, 0], ["Hf", "2d", 0, 0.5, 0.5], ["O", "4i", 0.2402, 0, 0.2764], ["O", "8j", 0.0186, 0.2406, 0.7786]], "relaxed_in": "r²SCAN+U (U = 1.7 eV on Mn)", "starting_structure": "a calculated one from the Alexandria database"}, "values": {"refractive_index_at_long_wavelengths": 2.17, "electronic_permittivity": 4.7, "refractive_index_at_589_nm": 2.25, "birefringence_at_long_wavelengths": 0.007, "birefringence_at_589_nm": 0.008, "abbe_number": 19, "onset_of_direct_absorption_at_1_per_μm_eV": 3.82, "onset_above_band_gap_eV": 0.34, "onset_of_direct_absorption_at_10_per_μm_eV": 3.95, "direct_absorption_at_589_nm_per_μm": 0, "efficiency_of_an_ideal_solar_cell_0.5_μm_thick_by_direct_absorption_percent": 0.4}, "ground_state": {"method": "r²SCAN+U", "program": "dft", "energy_above_hull_meV_per_atom": 0, "magnetic_order": "antiferromagnetic"}, "notes_on_the_results": {"notes": ["Every transition is moved up by 1.15 eV, which makes the least direct gap 3.48 eV, as in HSE06. That is also its band gap.", "The transition across r²SCAN+U's least direct gap is forbidden or nearly so: its Kane energy 2|p|²/m is under 0.01 eV. The first transition at that point whose mean Kane energy is 1 eV or more lies 0.38 eV higher.", "Direct absorption that is under 1 per μm, but can still matter in a thick piece, begins at the least direct gap of 3.48 eV.", "The polarisations' onsets lie close together: their spread, from where one reaches 1 per μm to where all do, is 0.06 eV.", "Up to 10 eV, the mean ε₂, smoothed by 0.1 eV, has peaks of 3.3 at 4.3 eV, 5.2 at 5.3 eV, 3.7 at 6.6 eV and 6.9 at 8.4 eV.", "The remaining notes are on the crystal's structure and ground state.", "In rougher runs, whose k-points may differ, another magnetic order lies only 0.4 meV per Mn above the one that is given, and has a gap in r²SCAN+U that is about 0.4 eV wider."]}, "run_times": {"this_property": ["HSE06 single point with band energies (20 atoms, 36 k-points, bands at 10 k-points, spin-polarised): 75 s on 16 vCPUs (AMD EPYC).", "r²SCAN+U single point with independent-particle optics (20 atoms, 192 k-points, 193 bands, k·p interpolation between the k-points, spin-polarised): 2.5 min on 16 vCPUs (AMD EPYC).", "r²SCAN+U single point with independent-particle optics (20 atoms, 192 k-points, 1 k-point for the optics, 68 empty bands, spin-polarised): 1.8 min on 16 vCPUs (AMD EPYC).", "Together these used 88 vCPU-minutes."]}}